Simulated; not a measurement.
{"formula": "Ti2PTe2", "space_group": "R-3m", "property": "Bader charges", "method": {"name": "r²SCAN+rVV10, with Bader's analysis of the density", "program": "our DFT code", "known_error": "In our tests on over 100 crystals, our DFT code's and VASP's mean charges of an element differed by 0.01 e in the median, and by about 0.3 e at most, in perchlorates, where our DFT code's match a calculation with all the electrons."}, "notes": ["A Bader charge is not an oxidation state: in a salt it's usually smaller, and in an alloy it also counts how the atoms share the space.", "Our own script averages the atoms' charges, and gives any maximum of the density on a bond between two like atoms of a non-metal or metalloid to those atoms.", "Electrons between the atoms, as in an electride, count as an atom's unless the density has a maximum there.", "The values leave out spin–orbit coupling."], "structure": {"cell": {"a": 3.637, "c": 28.968}, "sites": [["Ti", "6c", 0, 0, 0.379], ["P", "3a", 0, 0, 0], ["Te", "6c", 0, 0, 0.2253]], "relaxed_in": "r²SCAN+rVV10", "starting_structure": "a calculated one from the Materials Project"}, "values": {"mean_charges_e": {"Ti": 1.48, "P": -1.66, "Te": -0.65}, "mean_basin_volumes_Å3": {"Ti": 10.2, "P": 22.4, "Te": 33.9}}, "ground_state": {"method": "r²SCAN+rVV10", "program": "our DFT code", "energy_above_hull_meV_per_atom": 0, "magnetic_order": "none"}, "run_times": {"this_property": ["Our DFT code, r²SCAN+rVV10 single point with Bader charges (5 atoms, 784 k-points): 15 s on 4 vCPUs (AMD EPYC)."]}}